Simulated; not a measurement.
{"formula": "TaW2MoB4", "space_group": "Pmm2", "property": "plasma frequency and Fermi velocity", "method": {"name": "r²SCAN", "program": "The DFT code and BoltzTraP2 26.3.1", "known_error": "In our tests on 28 metals, its plasma frequencies missed the measured ones by 13% in the median and were mostly too high, most of all in the magnets Fe and FeSn, at 1.7 and 2.6 times the measured."}, "notes": ["BoltzTraP2 interpolated the bands from 1040 irreducible k-points. The sums over the Fermi surface are at 300 K, without spin–orbit coupling. The plasma frequency is Drude's, unscreened. All electrons are taken to have one mean free path λ, which isn't calculated. Correlations that make electrons heavier are left out."], "values": {"plasma_frequency_eV": 6.04, "rms_fermi_velocity_1e5_m_per_s": 6.76, "resistivity_times_mean_free_path_1e-16_ohm_m2": 9.65, "lowest_plasma_frequency_eV": 5.66, "highest_plasma_frequency_eV": 6.72, "resistivity_times_mean_free_path_along_best_axis_1e-16_ohm_m2": 7.35, "resistivity_times_mean_free_path_along_worst_axis_1e-16_ohm_m2": 11.9}, "structure": {"cell": {"a": 3.094, "b": 3.191, "c": 8.541}, "sites": [["Ta", "1a", 0, 0, 0], ["W", "1c", 0.5, 0, 0.2923], ["W", "1d", 0.5, 0.5, 0.7869], ["Mo", "1b", 0, 0.5, 0.5008], ["B", "1a", 0, 0, 0.7053], ["B", "1b", 0, 0.5, 0.2079], ["B", "1c", 0.5, 0, 0.5838], ["B", "1d", 0.5, 0.5, 0.0902]], "relaxed_in": "r²SCAN", "starting_structure": "a calculated one, made by putting other elements into a structure from the Materials Project or the Crystallography Open Database and relaxing it with the learned potential PET-OMat"}, "ground_state": {"method": "r²SCAN", "program": "dft", "energy_above_hull_meV_per_atom": 13, "magnetic_order": "none"}, "notes_on_the_results": {"notes": ["The plasma frequency is 6.72 eV along a, 5.68 along c and 5.66 along b, with a root mean square of 6.04. On their own k-mesh, these sums have 0.32 states per eV and atom at the Fermi level.", "The resistivity times λ is 7.35 × 10⁻¹⁶ Ω m² along a, 11.0 along b and 11.9 along c, with a harmonic mean of 9.65."]}, "run_times": {"this_property": ["r²SCAN single point with band energies (8 atoms, 528 k-points, bands at 168 k-points): 24 s on 4 vCPUs (AMD EPYC).", "r²SCAN single point with band energies, 4 runs (8 atoms, 528 k-points): from 9 s (bands at 408 k-points) to 14 s (bands at 1,040 k-points) on 16 vCPUs (AMD EPYC), summing to 41 s.", "BoltzTraP2, band interpolation and Boltzmann transport, 3 runs (8 atoms, 5 bands): from 12 s (168 irreducible k-points) to 18 s (1,040 irreducible k-points) on 4 vCPUs (AMD EPYC), summing to 43 s.", "Together these used 15 vCPU-minutes."]}}